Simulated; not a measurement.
{"formula": "KOsP", "space_group": "P4/nmm", "property": "orbital make-up of the electronic states", "method": {"name": "r²SCAN+rVV10, with Löwdin's projections of the states", "program": "our DFT code", "known_error": "In our tests on 61 crystals, our DFT code and VASP agreed within 0.05 eV on a centre and 1 point on a share nine times in ten, but another choice of orbitals often changes a share by 10 to 60% of itself, and typically moves a centre by 0.1 eV, or by 0.3 for an early metal's d and 0.7 for a metal's p."}, "notes": ["Our DFT code projects the states on free atoms' orbitals, made orthogonal by Löwdin's method, and our own script averages over energy, so counts and shares are approximate.", "A shell's centre is the mean energy of the middle 80% of its filled states, over all its element's atoms, and its marks are the means around their 10% and 90% points. Its count includes its share of the bonds, so a formally empty shell has one too.", "Energies are from the Fermi level, and states are counted down to −12 eV, or −17 for K 3p and P 3p. A shell may have gaps between its marks, so its centre is a mean and needn't be a level. Weight in a distant band can pull a mark far out, and the centre too.", "Densities of states are of both spins, and are converged to about 5%, except beside narrow peaks and in dips. Those at the Fermi level are averaged over about 0.1 eV, so beside a steep edge they take in its tail.", "The empty d shell of K isn't projected on, though those of Ca, Sr and Ba are. So the other atoms' figures take in part of that weight, and can read up to about a fifth higher than they would beside one of those three.", "The rest of the states lies in shells that aren't named, such as most elements' outer s, or in no orbital, as between the atoms. Most metals' empty p shells aren't projected on, so their neighbours' counts and shares take in part of that weight.", "These states are calculated without spin–orbit coupling, which would split Os 5d."], "caution": "The crystal's structure or ground state is in some doubt; see the notes after the results.", "values": {"filled_shells": {"K 3p": {"electrons_per_atom": 6.0, "centre_eV": -15.36, "lower_mark_eV": -15.5, "upper_mark_eV": -15.3}, "Os 5d": {"electrons_per_atom": 7.2, "centre_eV": -2.97, "lower_mark_eV": -6.4, "upper_mark_eV": -0.7}, "P 3p": {"electrons_per_atom": 3.6, "centre_eV": -4.49, "lower_mark_eV": -6.5, "upper_mark_eV": -1.6}}, "states_at_the_fermi_level_per_eV_per_atom": 0.4, "mean_states_per_eV_per_atom_in_ranges_from_the_fermi_level": {"−1.5 to 0 eV": 0.71, "−0.3 to 0 eV": 0.37, "0 to 0.3 eV": 0.4, "0 to 1.5 eV": 0.35}, "shares_at_the_fermi_level_percent": {"Os 5d": 52, "P 3p": 15, "the rest": 33}, "states_at_the_fermi_level_per_eV_per_atom_of_its_element": {"Os 5d": 0.62, "P 3p": 0.17}}, "structure": {"origin_choice": 2, "cell": {"a": 3.996, "c": 10.275}, "sites": [["K", "2c", 0.25, 0.25, 0.2834], ["Os", "2a", 0.75, 0.25, 0], ["P", "2c", 0.25, 0.25, 0.8821]], "relaxed_in": "r²SCAN+rVV10", "starting_structure": "a calculated one from the Open Quantum Materials Database"}, "ground_state": {"method": "r²SCAN+rVV10", "program": "our DFT code", "energy_above_hull_meV_per_atom": 1, "magnetic_order": "ferromagnetic", "kind_of_order_is_decided_in_this_method": false}, "notes_on_the_results": {"notes": ["Within 1.5 eV of the Fermi level the density of states, per eV and atom and averaged over about 0.1 eV, is highest (1.10) at −1.15 eV. It stays above half of that from −1.78 to −0.48 eV, which reaches beyond those 1.5 eV. Within 1.5 eV of the Fermi level it is lowest (0.25) at +1.15 eV.", "The remaining notes are on the crystal's structure and ground state.", "The magnetic order is undecided, since the lowest states are too close to rank with confidence. DFT often gives a metal weak moments that the real one lacks, so this one's may not be real."]}, "run_times": {"this_property": ["Our DFT code, r²SCAN+rVV10 single point with density of states (6 atoms, 324 k-points, 2,023-point k-mesh for the density of states, spin-polarised): 30 s on 16 vCPUs (Intel Xeon)."]}}